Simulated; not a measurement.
{"step": "CH3CH2I* → CH3CHI* + H*", "covered_by": "CO*, 8 in the cell, or 7.8 a nm²", "face": "Ir(111)", "about": "Part of a network of reactions for the thermal atomic layer deposition of Ir on itself. The slab was cut from the crystal at rev-vdW-DF2's lattice (a = 3.859 Å), and is 11.1 Å thick, with its lowest 67% of atoms held. In rev-vdW-DF2's tests of this slab with Cl, CO and an adatom, a finer k-mesh than the energies' moved an energy of adsorption by up to 0.02 eV (1.0%), a wider cell (where the site was the same) by 0.05 eV (2.3%), and more held layers by 0.06 eV (2.9%), where the percentages are of those energies' mean size.", "method": "Plane-wave PAW DFT in our DFT code. rev-vdW-DF2 made the structures and vibrations, from starts that learned potentials proposed, and r²SCAN+rVV10, optB88-vdW and RPBE are single points on those structures. optB88-vdW is close kin to rev-vdW-DF2, so their agreement shows little. RPBE has no dispersion, so it binds large fragments too weakly, to the slab and to each other. A star marks what is adsorbed. Energies are electronic, with no zero-point energy unless they say so. PET-MAD ran with D3 dispersion. The slab is Ir96, with its lowest 64 atoms held, in a cell of 1.03 nm² by 30 Å, with a dipole correction. Its k-mesh is 2×2 shifted for structures and 3×3 shifted for energies, which are extrapolated from a Gaussian smearing of 0.2 eV. Each energy had a search for lower electronic states. rev-vdW-DF2's also tested for a magnet, and the other methods have spin only where it found one. In a bond or a structure the slab's atoms are marked (s) and the layer's (l), and z is from the slab's highest atom under the layer alone. Atoms count as bonded within 1.22 times the sum of their covalent radii plus 0.1 Å, and hollows of different stacking aren't told apart. Wavenumbers are with the slab held still, so by the reduced mass the stretch of a bond to one of its atoms is too low, by up to about half where that atom is much the lighter. The layer is held still too, so the stretch of a heavy atom's bond to one of its light atoms can be several times too low. The layer's copies are spectators, and whatever the equation names is added to them. Every structure has that same count, which stay whole on the slab but are arranged anew, and its energy is taken against the layer alone, as its own search arranged it, which needn't be the lowest way. What is added can squeeze the spectators into the rest of a small cell, which can cost more than on a wide face at this coverage. Only a metal atom that is added, bare or in a complex, may bond to spectators, and not if one of its ligands is their like. Any other bond to one counts as another species, and so as another step. Whether such a layer would form, or last at a process's temperature, isn't tested here. Each reactant and product is at its lowest found, in a cell of its own with the whole layer.", "the_layer_alone_in_rev-vdW-DF2": {"copies_by_their_bonds": {"C to 1 Ir": 8}}, "search": "The learned potential PET-MAD began 18 scans and 40 guesses with the bonds half made, tried tops in 96 further arrangements of the spectators, and refined the lowest. DFT tried 2 of its lowest paths, and a lower one may exist. Moves between sites, of the spectators too, are taken to be faster than the step.", "known_errors": ["Against 15 barriers of small molecules on Ru, Rh, Ir and NiAl, derived from measurements (three are those of functionals that match molecular beams, one of them RPBE), the mean absolute error was 0.41 eV (46% of the mean size) in rev-vdW-DF2, 0.50 (55%) in r²SCAN+rVV10, 0.35 (39%) in optB88-vdW and 0.16 (18%) in RPBE. On average rev-vdW-DF2 put the 7 from the gas 0.56 eV (77%) too low, the 5 splittings on the surface 0.29 eV (31%) too low and the 3 recombinations 0.28 eV (22%) too high. In rev-vdW-DF2, 29 differences between them of over 0.2 eV (0.87 on average) were 58% off, and 86% had the right sign. So rev-vdW-DF2 missed our pass mark (0.2 eV and 25%, with differences under 50% off and 85% right in sign). RPBE met it. Trends between faces are barely tested. No measured case had a halogen, a precursor or a large ligand, or was on Mo or a silicide.", "That check is of clean faces. Among spectators only two values were checked, water's binding among O on Ru and CO's barrier to burning among O on Rh (with 0.44 of a layer, against the measured 0.5), and the mean absolute error was 0.18 eV (20% of the mean size) in rev-vdW-DF2, 0.33 (37%) in r²SCAN+rVV10, 0.18 (21%) in optB88-vdW and 0.27 (30%) in RPBE. These are too few for a pass.", "A lower arrangement may exist. A fragment that is no step's reactant has seldom had such a start.", "Of 161 random states and tops on covered faces, a search twice as long from another seed found one lower by over 0.1 eV for 29 (18%), by 1.12 eV at most, and only a higher one for 25. It found one for 1 of the 2 that had none.", "In 14 random cases with no spin in the narrower cells, VASP's r²SCAN+rVV10 gave the saddles' heights over their two ends within 0.008 eV of this program's on average (1.0% of their mean size), and 0.04 eV at worst."], "outcome": "The top is a saddle that was converged on DFT's forces, with a negative curvature along its mode. DFT relaxations from its two sides gave the structures before and after it. Those could stop at 0.05 eV/Å, so either may be a shelf and no true minimum.", "top_above_the_reactants_eV": {"covered": {"rev-vdW-DF2": 1.55, "r²SCAN+rVV10": 1.49, "optB88-vdW": 1.67, "RPBE": 2.16, "range": "0.67 eV, 39% of their mean size (0.18 eV without RPBE)"}, "clean": {"rev-vdW-DF2": 0.8, "r²SCAN+rVV10": 0.77, "optB88-vdW": 0.83, "RPBE": 0.98}}, "top_above_the_free_molecule_eV": {"covered": {"rev-vdW-DF2": 0.74, "r²SCAN+rVV10": 0.44, "optB88-vdW": 0.83, "RPBE": 2.76, "range": "2.32 eV, 195% of their mean size (0.39 eV without RPBE)", "signs": "agree"}, "clean": {"rev-vdW-DF2": -0.37, "r²SCAN+rVV10": -0.64, "optB88-vdW": -0.3, "RPBE": 0.83}}, "top_above_the_products_eV": {"covered": {"rev-vdW-DF2": 1.18, "r²SCAN+rVV10": 1.25, "optB88-vdW": 1.1, "RPBE": 0.87, "range": "0.38 eV, 35% of their mean size (0.15 eV without RPBE)"}}, "reaction_energy_eV": {"covered": {"rev-vdW-DF2": 0.37, "r²SCAN+rVV10": 0.24, "optB88-vdW": 0.57, "RPBE": 1.29, "range": "1.05 eV, 170% of their mean size (0.33 eV without RPBE)", "signs": "agree"}}, "rise_of_the_top_from_the_clean_face_eV": {"rev-vdW-DF2": 1.11, "r²SCAN+rVV10": 1.08, "optB88-vdW": 1.14, "RPBE": 1.93, "range": "0.85 eV, 65% of their mean size (0.06 eV without RPBE)", "signs": "agree"}, "rates": {"about": "By transition-state theory, at kT/h over the highest in free energy of the top and the two sides, with no tunnelling, diffusion or count of equivalent paths. Where two fragments meet, a constant is per site, and is to be multiplied by both coverages. The adsorbate's atoms vibrate harmonically on a rigid slab, with imaginary modes and those under 50 cm⁻¹ raised to that, which understates the entropy of what is loosely bound. They leave out the layer's own vibrations and the entropy of its arrangements.", "°C": [200, 300, 400], "forward": {"rev-vdW-DF2_zero_point_change_to_the_top_eV": -0.15, "rev-vdW-DF2_prefactor_over_the_top_at_300_°C_per_s": "1.2e+12", "log10_rate_constant_per_s": {"rev-vdW-DF2": [-2.8, -0.2, 1.7], "r²SCAN+rVV10": [-2.2, 0.4, 2.2], "optB88-vdW": [-4.1, -1.2, 0.8], "RPBE": [-9.3, -5.6, -2.9], "range": [7.1, 6.0, 5.1], "range_without_RPBE": [1.9, 1.6, 1.4]}}, "backward": {"rev-vdW-DF2_zero_point_change_to_the_top_eV": -0.06, "rev-vdW-DF2_prefactor_over_the_top_at_300_°C_per_s": "2.8e+13", "log10_rate_constant_per_s": {"rev-vdW-DF2": [1.4, 3.6, 5.1], "r²SCAN+rVV10": [0.7, 3.0, 4.6], "optB88-vdW": [2.3, 4.3, 5.7], "RPBE": [4.7, 6.3, 7.4], "range": [4.0, 3.3, 2.8], "range_without_RPBE": [1.6, 1.3, 1.1]}}, "from_the_gas": {"about": "Of an ideal gas that is trapped at every collision, and then either leaves or takes this step, on 15 sites a nm². It assumes a free way to where the path begins, which may be a ready hole in the layer, so the real chance may be orders of magnitude lower.", "collisions_per_site_and_s_at_10_Pa": [6500.0, 5900.0, 5400.0], "log10_chance_per_collision_if_the_way_in_is_free": {"rev-vdW-DF2": [-11.4, -10.0, -9.0], "r²SCAN+rVV10": [-8.1, -7.3, -6.7], "optB88-vdW": [-12.4, -10.8, -9.7], "RPBE": [-32.9, -27.8, -24.2], "range": [24.8, 20.5, 17.5], "range_without_RPBE": [4.3, 3.5, 3.0]}}}, "in_rev-vdW-DF2": {"apart": {"CH3CH2I*": "I to 2 Ir", "CH3CHI*": "C to 1 Ir; I to 2 Ir", "H*": "H to 1 Ir"}, "along_the_path": {"before": {"eV_against_the_top_on_the_structures_mesh": -1.26, "parting_C5–H6_Å": 1.1, "bonded": "I to 1 Ir"}, "top": {"eV_against_the_top_on_the_structures_mesh": 0.0, "parting_C5–H6_Å": 1.43, "bonded": "C to 1 Ir; H to 1 Ir; I to 1 Ir"}, "after": {"eV_against_the_top_on_the_structures_mesh": -0.61, "parting_C5–H6_Å": 2.35, "bonded": "C to 1 Ir; H to 3 Ir; I to 1 Ir"}}, "at_the_top": {"bonds_to_the_slab_Å": {"C5–Ir(s)": [2.31], "H6–Ir(s)": [1.66], "I8–Ir(s)": [2.74]}, "own_bonds_Å": {"C1–H2": 1.1, "C1–H3": 1.1, "C1–H4": 1.1, "C1–C5": 1.53, "C5–H7": 1.09, "C5–I8": 2.17}, "bader_charge_e": 0.33, "bader_charges_e": {"C1": 0.03, "H2": 0.05, "H3": 0.03, "H4": 0.05, "C5": -0.27, "H6": 0.06, "H7": 0.08, "I8": 0.3}, "work_function_eV": {"the_layer_alone": 6.23, "with_it": 5.45}, "wavenumbers_cm-1": "661i 48 80 88 110 156 246 297 333 449 504 928 965 1002 1053 1200 1360 1422 1430 1921 2942 3002 3026 3045", "to_the_nearest_spectators_Å": ["H4–O(l) 2.53", "H2–O(l) 2.61", "H7–O(l) 2.75"], "structure_Å": "C1 0.00 0.00 3.26; H2 0.80 -0.76 3.17; H3 0.11 0.47 4.25; H4 -0.97 -0.51 3.21; C5 0.17 1.06 2.17; H6 0.14 -0.01 1.22; H7 1.13 1.57 2.26; I8 -1.32 2.60 2.49; Ir(s) -0.05 0.95 -0.12; Ir(s) -1.41 3.28 -0.16; O(l) -3.33 -1.38 2.89; O(l) 3.38 -0.99 2.89; O(l) 3.20 3.27 2.90"}}, "notes": ["In RPBE the reactant lies above the free molecule at this structure, so barriers and rates from that state mean little there."], "doubts": ["Some of these results are doubtful; see the notes after them."], "notes_on_the_results": {"doubts": ["In rev-vdW-DF2 1 of 4 starts of CH3CHI* didn't stay as they were. The lowest of those became CH3CH* + I*, 0.02 eV above the given state, which may be short-lived."]}, "run_times": ["a search for a fragment's layers with the learned potential PET-MAD (136 atoms): 3,047 s on 16 vCPUs (AMD EPYC).", "anneals by molecular dynamics, and relaxations with a learned potential, and not DFT (112 atoms): 83 s on one shared H100.", "relaxations with a learned potential, and not DFT (112 atoms): 2 s on one shared H100.", "rev-vdW-DF2 relaxation of a slab in our DFT code, 5 runs (112 atoms): 79 to 291 s each on 16 vCPUs (AMD EPYC, Intel Xeon).", "rev-vdW-DF2 single point on a slab in our DFT code, with a search for lower electronic states, 4 runs (112 to 120 atoms): 76 to 1,524 s each on 16 vCPUs (AMD EPYC, Intel Xeon).", "a search for a fragment's poses with the learned potential PET-MAD (104 atoms): 431 s on 16 vCPUs (AMD EPYC).", "a search for a step's saddles with the learned potential PET-MAD, 2 runs (104 to 120 atoms): 2,340 to 2,389 s each on 16 vCPUs (AMD EPYC, Intel Xeon).", "a search for a fragment's poses among spectators with the learned potential PET-MAD (120 atoms): 409 s on 16 vCPUs (AMD EPYC).", "rev-vdW-DF2 search for a saddle and its ends in our DFT code, with the learned potential PET-MAD choosing the steps (120 atoms): 1,712 s on 16 vCPUs (AMD EPYC).", "r²SCAN+rVV10 single point on a slab in our DFT code, with a search for lower electronic states, 2 runs (112 to 120 atoms): 306 to 801 s each on 16 vCPUs (AMD EPYC, Intel Xeon).", "optB88-vdW single point on a slab in our DFT code, with a search for lower electronic states, 2 runs (112 to 120 atoms): 125 to 170 s each on 16 vCPUs (Intel Xeon).", "RPBE single point on a slab in our DFT code, with a search for lower electronic states, 2 runs (112 to 120 atoms): 60 to 95 s each on 16 vCPUs (AMD EPYC).", "rev-vdW-DF2 force constants of an adsorbate by finite differences in our DFT code, 2 runs (120 atoms): 846 to 1,315 s each on 16 vCPUs (Intel Xeon)."]}